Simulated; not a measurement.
{"formula": "SiC", "space_group": "R3m", "property": "piezoelectric response", "method": {"name": "r²SCAN, from the Berry phases and stresses of strained cells, the Born charges and the vibrations at Γ, at 0 K", "program": "our DFT code", "known_error": "In our tests of r²SCAN on three crystals like wurtzite, d₃₃ was 2 to 20% from the measured one, and a soft crystal's coefficients, or those whose electrons' and atoms' parts largely cancel, can be much further off."}, "notes": ["The coefficients are the independent ones of one domain, in Voigt's notation, with x along a and y in the plane of a and b. e is for a held strain, and d for a free crystal.", "The remaining notes are on the crystal's structure and ground state.", "The gap in r²SCAN is typically 20 to 30% too narrow, by our tests."], "caution": "Some of these results are doubtful; see the notes after them.", "structure": {"cell": {"a": 3.078, "c": 37.774}, "sites": [["Si", "3a", 0, 0, 0], ["Si", "3a", 0, 0, 0.1334], ["Si", "3a", 0, 0, 0.2668], ["Si", "3a", 0, 0, 0.5334], ["Si", "3a", 0, 0, 0.7334], ["C", "3a", 0, 0, 0.05], ["C", "3a", 0, 0, 0.1834], ["C", "3a", 0, 0, 0.3167], ["C", "3a", 0, 0, 0.5835], ["C", "3a", 0, 0, 0.7835]], "relaxed_in": "r²SCAN", "starting_structure": "a calculated one from the Materials Project"}, "values": {"largest_longitudinal_e_C_per_m2": 0.07, "largest_longitudinal_d_pC_per_N": 0.1, "largest_shear_d_pC_per_N": 0.1, "size_of_hydrostatic_d_pC_per_N": 0.1, "largest_longitudinal_g_mV_m_per_N": 1.5, "largest_thickness_coupling_k2_percent": 0.0, "largest_shear_thickness_coupling_k2_percent": 0.0, "largest_clamped_film_e31f_C_per_m2": 0.03, "largest_harvesting_figure_GPa": 0.0, "e_C_per_m2": {"e15": 0.02, "e22": -0.01, "e31": -0.02, "e33": 0.07}, "d_pC_per_N": {"d15": 0.1, "d22": 0.0, "d31": 0.0, "d33": 0.1}, "elastic_constants_GPa": {"C11": 525, "C12": 109, "C13": 51.6, "C33": 576, "C44": 173, "C14": 11.0}}, "ground_state": {"method": "r²SCAN", "program": "our DFT code", "energy_above_hull_meV_per_atom": 0, "magnetic_order": "none"}, "notes_on_the_results": {"notes": ["The longitudinal e is largest in size along c, at +0.07 C/m². Of that, −0.93 comes from the electrons with the atoms held, and +1.00 from the atoms' shifts, which follow the vibration at 788 cm⁻¹ (70% C and 30% Si, by kinetic energy).", "A plate's most nearly longitudinal thickness vibration has a coupling k² of under 0.1%, however the plate is cut. A shear thickness vibration's k² is under 0.1% in any cut.", "In a film that its substrate holds in the plane, the transverse coefficient e₃₁,f, which is the charge on its faces for a stretch in the plane, is up to 0.03 C/m² in size, with the film's normal along (x, y, z) = (0.00, −0.21, 0.98). The harvesting figure e₃₁,f²/ε is under 0.1 GPa.", "In size, the largest longitudinal d is 0.1 pC/N, along c. The largest voltage coefficient g of a plate with electrodes on its faces, which is d over the free crystal's permittivity, both along its normal, is 1.5 mV m/N, along c. The largest shear coefficient of any cut is 0.1 pC/N in size, with the field along (x, y, z) = (0.00, 0.79, 0.62), and the shear in a plane that contains the field. The hydrostatic coefficient, which is the polarisation that an equal pressure on all sides gives, is 0.1 pC/N in size. For a field along the polar axis, in whichever sense gives the larger result, the least of the three principal strain coefficients is 0.0 pC/N. That is no further from zero than its error of 0.8 pC/N, so its sign isn't settled.", "No total e here reaches 0.1 C/m², and two programs' values can differ by 0.02 C/m², so e and the figures that follow from it are rough.", "The remaining notes are on the crystal's structure and ground state.", "Another structure of this formula is level with the crystal within the error of its estimate. The estimate rests on a stored DFT result in VASP's r²SCAN, shifted by a fit to the scale of our DFT code's r²SCAN. Only the shift depends on a structure that a learned potential relaxed."]}, "run_times": {"this_property": ["Our DFT code, r²SCAN DFPT Γ-point phonons, permittivity and Born charges with their ground state (10 atoms, 121 k-points, 576-point k-mesh for the field's response in a reduced basis): 94 s on 16 vCPUs (AMD EPYC).", "Our DFT code, r²SCAN single point with Berry-phase polarisation, 5 runs (10 atoms, 8×8×8 k-mesh): 31 to 53 s each on 4 vCPUs (AMD EPYC), summing to 3.7 min.", "Together these used 40 vCPU-minutes."]}}